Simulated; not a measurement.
{"conductor": "Mo (bcc)", "boundary": "Σ17 (530)[001] symmetric tilt boundary", "disorientation_deg": 28.1, "guest": "H", "series": ["The resistance that guests add to the Σ17 (530)[001] symmetric tilt boundary of Mo (bcc)", "The resistance that H adds to conductors' grain boundaries"], "method": "Landauer transmission at zero bias between two semi-infinite perfect crystals, from plane-wave PAW DFT in our DFT code, in r²SCAN, PBEsol and LAK (the meta-GGA of Lebeda, Aschebrock and Kümmel), all on one structure. The junction's potential comes from a slab of 93 atoms, with about 15 Å or more of each crystal, k-points that span 38 Å or more, a Gaussian smearing of 0.1 eV and no search for lower electronic states. Each crystal's potential comes from a bulk run of its own. The plane waves fade out smoothly around 510 eV in r²SCAN, 480 eV in PBEsol and 570 eV in LAK. The conductance per area, G, is averaged over the electrons' energies at 300 K, with the atoms at rest, and is summed over 1,056 inequivalent k-points in r²SCAN, which the program refined. With G₁ and G₂ the perfect crystals' ballistic conductances, the specific resistance is 1/G − (1/G₁ + 1/G₂)/2, a formula that takes the arriving electrons' directions to be randomised. 1 fΩ m² is 10⁻¹⁵ Ω m². Those sizes and methods are of the cell with 3.46 guests per nm². The clean boundary has the same cutoffs, in its own repeat.", "structure_found_by": "The clean boundary is flat, ordered and at 0 K. 2,924 trials on interatomic potentials, ranked by the learned potential PET-MAD, proposed its forms. r²SCAN relaxed the best in a periodic bicrystal, whose boundaries are about 13 Å apart, and this is the lowest that ended soundly, or the simplest that ties with it. It was then set between two perfect crystals at r²SCAN's lattice, which were held at the offset of that bicrystal's grains, and r²SCAN relaxed the 20 Å between them again, in a slab with about 7 Å or more of each. At 1.15 guests per nm², a learned potential proposed the guest's sites, r²SCAN relaxed 9 of them, and the lowest sound one was taken. Each denser cell starts from that site in a smaller repeat, with no new search, so it needn't be the lowest form at its coverage, and whether it would form wasn't calculated. Every cell was relaxed as a bicrystal with guests at one of its two boundaries, whose grains could part and slide, and then between perfect crystals as the clean one was. The guests are an ordered array, and not a random one. The dilute guest had no moment over 0.1 μB, so no cell has spin.", "tests": "On 15 ordered grain boundaries in 11 conductors, 25 Å of each crystal in the slab changed the resistance by at most 0.5%. Relaxing a region about 10 Å thicker around each of those boundaries changed its resistance by at most 2%. As a second code, SIESTA with TBtrans repeated 200 of our smaller ordered boundaries in PBEsol, on the same structures and by the same formula. Of those, 95 had a guest, and 183 were drawn at random. It gave no result on 2 more. Our DFT code's whole resistance differed from SIESTA's by a median 1.3%, and by at most 20%. In seven null tests, in which the guest was the host's own atom in a shaken supercell, the resistance came within 1.5% of the clean boundary's, and our margin for a real change is twice that. Without the refined run, what the guests add in the main method moved by a median 0.2% of the clean boundary's resistance, and by at most 3%, in 51 cells of 19 cases. A null test at copper's coherent twin was then 3.6% off, so without that run the margin is 7% at a boundary that reflects under a tenth.", "lab_check": "We found no usable measurement of what a known amount of an impurity adds to a boundary's resistance. On elemental metals' clean boundaries this method missed its lab check, as in earlier studies, since real polycrystals resisted up to several times as much.", "the_dilute_site": {"about": "In r²SCAN, PBEsol and RPBE, on r²SCAN's structures, scaled to each method's lattice, at a fixed length and at 0 K. A negative energy favours the boundary over the guest's lowest site in the bulk. In 20 tests, twice the area moved such an energy by about 0.04 eV on average (3 to 6% of the mean size), and by 0.2 eV at most. The lab check above isn't of these energies.", "sort": "an added atom", "distance_from_the_boundary's_plane_A": 1.04, "segregation_energy_eV": {"r²SCAN": -0.81, "PBEsol": -0.86, "RPBE": -0.78}}, "by_coverage": [{"guests_per_nm2": 1.15, "guests'_spacing_along_their_rows_and_between_those_A": [9.5, 9.2], "doubts": ["Some of these results are doubtful; see the notes after them."], "results": {"r²SCAN": {"specific_resistance_fOhm_m2": 0.837, "conductance_per_fOhm_m2": 0.5981, "perfect_crystal's_ballistic_conductance_per_fOhm_m2": 1.2, "percent_of_channels_reflected": 50.0, "program's_estimate_of_the_k_sum's_error_in_the_conductance_percent": 0.7}, "PBEsol": {"specific_resistance_fOhm_m2": 0.791, "conductance_per_fOhm_m2": 0.6248, "perfect_crystal's_ballistic_conductance_per_fOhm_m2": 1.24, "percent_of_channels_reflected": 49.4, "program's_estimate_of_the_k_sum's_error_in_the_conductance_percent": 0.7}, "LAK": {"specific_resistance_fOhm_m2": 0.897, "conductance_per_fOhm_m2": 0.5671, "perfect_crystal's_ballistic_conductance_per_fOhm_m2": 1.15, "percent_of_channels_reflected": 50.9, "program's_estimate_of_the_k_sum's_error_in_the_conductance_percent": 0.7}}, "clean_boundary's_specific_resistance_fOhm_m2": {"r²SCAN": 0.86, "PBEsol": 0.811, "LAK": 0.937}, "added_resistance_fOhm_m2": {"r²SCAN": -0.024, "PBEsol": -0.02, "LAK": -0.04}, "added_as_percent_of_the_clean": {"r²SCAN": -3, "PBEsol": -2, "LAK": -4}, "agreement": "The change is within our margin of 3% in some of the methods.", "in_r²SCAN": {"guest's_neighbours_within_1.25_times_its_shortest_bonds_A": {"Mo": [1.96, 2.0, 2.09, 2.12, 2.12]}, "widening_over_the_clean_boundary_A": 0.02, "grains'_slide_from_the_start_A": 0.21, "largest_change_in_a_distance_under_3.5_A_from_the_start_A": 0.14, "guest's_Bader_charge_e": -0.49}, "notes_on_the_results": {"doubts": ["In r²SCAN and PBEsol and LAK this cell or the clean one lacks the second, refined self-consistent run, so their difference is less sure."]}}, {"guests_per_nm2": 3.46, "guests'_spacing_along_their_rows_and_between_those_A": [3.2, 9.2], "doubts": ["Some of these results are doubtful; see the notes after them."], "results": {"r²SCAN": {"specific_resistance_fOhm_m2": 0.843, "conductance_per_fOhm_m2": 0.5961, "perfect_crystal's_ballistic_conductance_per_fOhm_m2": 1.2, "percent_of_channels_reflected": 50.3, "program's_estimate_of_the_k_sum's_error_in_the_conductance_percent": 0.8}, "PBEsol": {"specific_resistance_fOhm_m2": 0.797, "conductance_per_fOhm_m2": 0.6229, "perfect_crystal's_ballistic_conductance_per_fOhm_m2": 1.24, "percent_of_channels_reflected": 49.6, "program's_estimate_of_the_k_sum's_error_in_the_conductance_percent": 0.8}, "LAK": {"specific_resistance_fOhm_m2": 0.907, "conductance_per_fOhm_m2": 0.5646, "perfect_crystal's_ballistic_conductance_per_fOhm_m2": 1.16, "percent_of_channels_reflected": 51.2, "program's_estimate_of_the_k_sum's_error_in_the_conductance_percent": 0.8}}, "clean_boundary's_specific_resistance_fOhm_m2": {"r²SCAN": 0.86, "PBEsol": 0.811, "LAK": 0.937}, "added_resistance_fOhm_m2": {"r²SCAN": -0.017, "PBEsol": -0.014, "LAK": -0.03}, "added_as_percent_of_the_clean": {"r²SCAN": -2, "PBEsol": -2, "LAK": -3}, "agreement": "The change is within our margin of 3% in some of the methods.", "in_r²SCAN": {"guest's_neighbours_within_1.25_times_its_shortest_bonds_A": {"Mo": [1.96, 2.0, 2.11, 2.12, 2.13]}, "widening_over_the_clean_boundary_A": 0.06, "grains'_slide_from_the_start_A": 0.23, "largest_change_in_a_distance_under_3.5_A_from_the_start_A": 0.98, "guest's_Bader_charge_e": -0.48}, "notes_on_the_results": {"doubts": ["From its start at the searched site the grains slid by 0.2 Å, and neighbours' distances changed by up to 1.0 Å. So the boundary has changed its form, and the added resistance includes that.", "In r²SCAN and PBEsol and LAK this cell or the clean one lacks the second, refined self-consistent run, so their difference is less sure."]}}], "the_boundary": {"about": "In r²SCAN, for the clean boundary in the periodic bicrystal. A bond joins atoms within 3.8 Å. An atom is disturbed if its neighbours lie, as a root mean square, over a tenth of the shortest bond from their places in either grain.", "lattice_constants_A": [3.151, 3.151, 3.151], "energy_J_m2": 2.053, "excess_volume_A3_per_A2": 0.22, "repeat's_area_A2": 28.9, "the_boundary's_plane_is": "a glide plane", "disturbed_atoms_per_nm2": 34.6, "net_bonds_missing_per_nm2": 6.9, "shortest_distances_A": {"bicrystal": {"Mo–Mo": 2.45}, "bulk": {"Mo–Mo": 2.73}}}, "structure_at_3.46_guests_per_nm2": {"guest's_place_among_the_atoms_between_counted_from_0": 16, "repeat_in_the_plane_A": [[3.1508, 0.0, 0.0], [-1.5754, 9.186, 0.0]], "lower_crystal": {"fills_the_heights_below_A": 3.373, "vectors_A": [[3.1508, 0.0, 0.0], [1.5754, 9.186, 0.0], [1.5754, 2.1614, 0.5404]], "atoms_A": [["Mo", 0.395, 1.827, 6.345]]}, "atoms_between_A": [["Mo", 0.398, 0.206, 3.642], ["Mo", 1.969, 2.367, 4.185], ["Mo", 0.391, 4.53, 4.726], ["Mo", 1.968, 6.691, 5.265], ["Mo", 0.397, 8.851, 5.808], ["Mo", 0.4, 1.828, 6.342], ["Mo", 1.965, 3.987, 6.892], ["Mo", 0.396, 6.151, 7.424], ["Mo", -1.163, 8.304, 7.961], ["Mo", 1.981, 1.29, 8.501], ["Mo", 0.355, 3.432, 9.043], ["Mo", 1.932, 5.634, 9.566], ["Mo", 0.462, 7.744, 10.169], ["Mo", 0.512, 0.713, 10.585], ["Mo", 1.834, 2.94, 11.287], ["Mo", 0.216, 5.107, 11.614], ["H", 0.15, 2.022, 12.207], ["Mo", -0.822, 7.384, 12.69], ["Mo", 2.352, 0.338, 12.711], ["Mo", 1.383, 5.04, 13.764], ["Mo", -0.263, 2.882, 14.091], ["Mo", 1.06, 0.689, 14.816], ["Mo", 1.1, 7.704, 15.21], ["Mo", -0.352, 5.587, 15.816], ["Mo", 1.217, 3.384, 16.332], ["Mo", 2.74, 1.245, 16.889], ["Mo", -0.419, 8.253, 17.426], ["Mo", 1.176, 6.104, 17.956], ["Mo", -0.396, 3.943, 18.491], ["Mo", 1.173, 1.784, 19.044], ["Mo", 1.174, 8.805, 19.572], ["Mo", -0.398, 6.646, 20.12], ["Mo", 1.178, 4.483, 20.659], ["Mo", -0.399, 2.324, 21.197], ["Mo", 1.171, 0.162, 21.741], ["Mo", 1.172, 7.187, 22.276], ["Mo", -0.398, 5.026, 22.82]], "upper_crystal": {"fills_the_heights_above_A": 23.091, "vectors_A": [[-3.1508, 0.0, 0.0], [-1.5754, -9.186, 0.0], [-1.5754, -2.1614, 0.5404]], "atoms_A": [["Mo", -0.4, 6.647, 20.119]]}}, "run_times": ["r²SCAN relaxation between two leads, in our DFT code (62 atoms): 21 s on one H200.", "r²SCAN relaxation of a bicrystal and its third vector, in our DFT code, 2 runs (144 to 145 atoms): 89 to 795 s each on 32 vCPUs (AMD EPYC, AMD EPYC 9755).", "r²SCAN relaxation between two leads, in our DFT code, 2 runs (63 to 187 atoms): 90 to 391 s each on 32 vCPUs (AMD EPYC).", "r²SCAN transmission in our DFT code, 2 runs (93 to 277 atoms): 130 to 554 s each on one H100.", "PBEsol transmission in our DFT code, 2 runs (93 to 277 atoms): 122 to 443 s each on one H100.", "LAK transmission in our DFT code, 2 runs (93 to 277 atoms): 143 to 612 s each on one H100.", "r²SCAN transmission in our DFT code (92 atoms): 1,197 s on 32 vCPUs (AMD EPYC).", "PBEsol transmission in our DFT code (92 atoms): 1,364 s on 32 vCPUs (Intel Xeon).", "LAK transmission in our DFT code (92 atoms): 1,602 s on 32 vCPUs (AMD EPYC).", "r²SCAN relaxation of a bicrystal and its third vector, in our DFT code, 2 runs (48 to 49 atoms): 42 to 376 s each on 16 vCPUs (AMD EPYC, Intel Xeon 6975P-C)."]}